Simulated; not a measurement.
{"material": "amorphous SiO₂/largely crystalline HfO₂ with an oxide layer of 50% Be and 50% V, at 10.9×10¹⁴ cations/cm²", "family": "thinner and thicker dipole layers between amorphous silica and largely crystalline hafnia", "design": {"dopant": "V", "codopant": "Be", "share": 50, "cations": 12}, "added_cations_1e14_per_cm2": {"Be": 5.44, "V": 5.44}, "method": "Learned potentials made this structure. NEP89 quenched the two films, and PET-MAD relaxed them, and then, with every mass set to 25 u, melted the middle of the stack at 5000 K, held it at 3200 K for 4.5 ps, cooled it to 1400 K in 9 ps and then to 100 K, and relaxed it. r²SCAN at 500 eV (PAW, Γ point, dipole correction) then relaxed it for up to 12 steps, towards 0.12 eV/Å. Atoms tagged 0 stayed where the potentials put them, and those tagged 2 moved as one body. The undoped stacks' and crystalline oxides' values were calculated beforehand in the DFT code, with the same PAW files. A threshold shift is the vacuum step of a blank, which is the same stack with a layer of HfO₂, less this stack's. The blank's layer has as many cations as this one. What HSE06 adds to the blank is taken from a blank with eight. No cell was tested for whether bonds still join the silica to the hafnia.", "check_against_measurements": "At this dose the method failed its check. With La, Al and Y, mean shifts from the blank were 0.37 V off, where predicting no shift gives 0.29, though the three came out in the measured order. From the stack with no layer, which wasn't the check's zero, they were 0.20 V off. The measured values were interpolated or scaled from other doses, and the other elements and quantities are unchecked at this one. No measured shift was compared for Be. No measured shift was compared for V.", "limits": "There is no silicon channel, gate metal or fixed charge, and the layer was put at the interface by hand. The potentials have no explicit long-range electrostatics. PET-MAD's energies favour large dipoles more than r²SCAN's do, so it probably exaggerates differences between layers. The slab's free faces can set its gap. The melt's height is fixed by an assumed volume for each oxide, which the added thickness mostly repeats.", "note": "This is one small glass. Its step scatters from glass to glass by 0.6 to 1.2 V, depending on the layer, so only the mean of many is a prediction. A state's shares are as the DFT code divides it among the atoms, and another division would give other shares.", "zero_of_the_shifts": "The blank only adds HfO₂ to HfO₂, which should shift nothing, yet its vacuum step lies 0.41 ± 0.05 V from that of the stack with no layer, for an unknown cause. So the zero of these shifts is unsure by about that much, and those from the blank were mostly more negative than the measured ones. This layer's mean shift is negative from the blank and positive from the stack with no layer, so the calculation doesn't show which way it moves a threshold.", "threshold_shift_of_all_cells_V": {"mean": -0.042, "standard_error": 0.078, "cells": 124, "mean_from_the_stack_with_no_layer": 0.357}, "r2SCAN": {"vacuum_step_hafnia_less_silica_eV": -0.243, "slab_gap_eV": 2.097, "highest_filled_state_shares": {"Si": 0.0, "O": 0.95, "Hf": 0.05, "V": 0.0, "Be": 0.0}, "lowest_empty_state_shares": {"Si": 0.0, "O": 0.27, "Hf": 0.05, "V": 0.67, "Be": 0.01}, "threshold_shift_V": -1.902, "largest_force_left_eV_per_angstrom": 0.06, "dopants": {"Be": {"effective_coordination_number": 3.54, "oxygen_bond_angstrom": 1.623, "share_of_its_oxygens_on_Si": 0.12, "share_of_its_oxygens_on_Hf": 0.59}, "V": {"effective_coordination_number": 3.87, "oxygen_bond_angstrom": 1.721, "share_of_its_oxygens_on_Si": 0.04, "share_of_its_oxygens_on_Hf": 0.67}}, "Si_O_Si_bridges": 46, "oxygens_on_one_Si": 4, "O_O_bonds": 0}, "structure_from_the_learned_potentials": {"cell_angstrom": [10.5, 10.5, 30.0], "elements": "Si O O Si O O Si O O O O O O O O O O O Si Si O Si O O O O Si Si O O Si O O Si Si O Si O Si Si O O O O Si Si O O O O O O O Si Si O O O Si Si Si O O Si O O O Si O O O Si O Hf Hf O Hf O O O Hf O O Hf O O O O O O Hf Hf Hf O O O O Hf O Hf Hf O O Hf Hf O O Hf O Hf Hf O Hf O Hf O Hf O O O O O Hf O O Hf O O O Hf O O O O O O O O O O O Hf O Hf V V O Be O V O V V O O O O V O O O Be O O O Be O O O Be O O Be O O Be O", "tags": "110110010111001001101111011001000100010100000111100100100011011010001010111222122112212221121211222211121221122221121111221122121121211221221112111111111111111111111111111111111", "positions_angstrom": [[4.162, 9.737, 11.551], [3.452, 6.765, 9.795], [6.627, 9.704, 5.467], [9.459, 1.123, 11.002], [7.816, 6.484, 12.038], [6.718, 4.893, 7.661], [4.509, 2.993, 8.374], [5.894, 2.899, 9.203], [7.6, 8.615, 7.759], [1.717, 1.545, 10.298], [5.254, 5.835, 11.484], [7.117, 9.608, 10.306], [5.556, 5.339, 5.324], [1.045, 4.351, 5.984], [4.125, 9.825, 9.939], [8.348, 3.036, 8.324], [1.243, 9.675, 5.598], [7.402, 4.667, 10.287], [1.348, 5.088, 12.329], [0.204, 8.68, 6.374], [4.176, 8.176, 11.943], [7.052, 10.109, 11.849], [1.148, 9.365, 10.422], [8.838, 7.014, 14.31], [4.457, 6.346, 7.443], [7.97, 1.125, 11.783], [3.869, 6.7, 11.353], [7.862, 9.688, 6.544], [9.864, 2.401, 6.287], [1.376, 4.115, 10.979], [4.021, 10.445, 8.484], [7.293, 3.114, 5.876], [2.915, 6.08, 5.351], [0.878, 2.919, 9.979], [3.371, 5.82, 8.506], [4.822, 3.277, 6.795], [7.117, 3.914, 8.905], [9.226, 1.738, 14.368], [1.555, 5.878, 6.24], [6.772, 6.027, 10.924], [3.652, 4.265, 8.924], [3.831, 10.454, 5.363], [1.917, 5.953, 7.821], [3.85, 1.557, 8.573], [6.113, 4.17, 6.322], [1.491, 0.238, 11.257], [6.724, 7.119, 9.73], [10.38, 5.792, 12.436], [5.489, 10.478, 12.112], [1.891, 1.73, 6.216], [5.171, 9.845, 7.502], [9.545, 0.172, 9.689], [8.015, 0.734, 7.032], [0.844, 2.901, 6.721], [8.891, 5.92, 13.113], [9.223, 9.119, 5.866], [2.683, 10.059, 7.648], [0.941, 3.118, 8.334], [10.333, 9.23, 9.477], [7.65, 8.382, 9.37], [2.395, 0.167, 6.161], [2.599, 6.108, 12.138], [7.672, 9.248, 12.991], [8.362, 2.306, 6.853], [0.102, 0.59, 12.052], [4.749, 7.971, 5.444], [0.517, 7.113, 5.983], [4.431, 6.442, 5.829], [9.205, 8.118, 9.828], [0.293, 8.938, 7.981], [9.846, 2.624, 10.547], [5.069, 9.499, 5.903], [2.315, 7.219, 20.492], [7.701, 2.592, 13.524], [7.16, 1.918, 17.382], [3.682, 9.068, 22.857], [4.799, 7.32, 23.146], [6.164, 0.317, 24.618], [5.024, 7.35, 20.957], [3.68, 5.574, 22.857], [4.797, 0.319, 23.143], [5.208, 4.429, 14.956], [5.16, 3.781, 20.979], [7.462, 9.062, 24.246], [3.682, 2.071, 22.855], [10.253, 7.303, 20.982], [8.932, 5.566, 22.857], [6.208, 2.063, 22.659], [8.607, 0.313, 24.668], [5.265, 7.697, 16.929], [9.023, 7.156, 19.103], [2.214, 9.067, 24.25], [1.104, 5.59, 20.591], [3.358, 3.821, 24.669], [5.68, 1.686, 18.826], [2.397, 4.358, 19.544], [8.606, 3.811, 24.667], [4.796, 3.822, 23.143], [8.611, 7.315, 24.674], [7.459, 2.062, 24.244], [6.516, 2.118, 20.641], [7.56, 7.225, 20.61], [0.078, 8.512, 18.775], [2.211, 2.069, 24.245], [5.356, 5.572, 16.793], [0.915, 3.82, 24.619], [8.933, 9.062, 22.857], [0.959, 9.023, 20.51], [4.966, 5.902, 18.814], [10.051, 7.314, 23.149], [10.047, 3.814, 23.144], [0.962, 9.058, 22.666], [7.462, 5.564, 24.246], [5.07, 9.243, 19.065], [6.486, 8.936, 20.549], [3.363, 7.322, 24.676], [3.988, 0.549, 19.301], [7.514, 0.162, 20.789], [6.155, 0.039, 16.887], [4.946, 0.481, 21.03], [6.21, 9.061, 22.662], [6.17, 7.315, 24.62], [3.77, 7.625, 19.159], [1.098, 4.03, 16.526], [6.165, 3.818, 24.618], [2.211, 5.57, 24.249], [2.624, 9.581, 19.528], [0.958, 2.063, 22.661], [7.626, 3.858, 20.754], [9.179, 3.827, 19.427], [6.209, 5.565, 22.661], [7.545, 8.659, 18.525], [0.959, 5.563, 22.664], [0.353, 2.652, 18.614], [7.848, 5.395, 18.813], [3.357, 0.321, 24.668], [8.931, 2.062, 22.854], [3.361, 5.442, 16.171], [0.92, 7.314, 24.625], [0.916, 0.319, 24.619], [6.677, 2.207, 15.286], [6.256, 5.465, 20.458], [10.364, 3.947, 21.036], [10.047, 0.314, 23.144], [9.884, 0.573, 15.503], [1.83, 5.15, 15.496], [3.55, 2.19, 15.23], [8.866, 0.626, 20.21], [0.782, 1.627, 16.118], [5.057, 2.822, 14.661], [6.342, 3.821, 17.409], [6.542, 8.903, 17.067], [0.749, 7.898, 17.064], [7.31, 5.855, 16.289], [10.356, 5.554, 19.034], [8.763, 0.668, 16.745], [7.535, 8.494, 15.747], [2.026, 2.769, 19.053], [1.669, 4.461, 13.809], [2.299, 7.469, 17.754], [8.374, 4.4, 13.485], [2.341, 1.975, 16.244], [8.297, 1.87, 19.291], [1.036, 6.618, 15.602], [8.881, 3.455, 17.228], [8.407, 8.669, 14.236], [9.633, 9.668, 14.645], [2.821, 10.467, 12.127], [2.525, 1.742, 20.257], [7.755, 4.677, 17.256], [2.939, 1.934, 17.777], [5.638, 2.649, 13.066], [10.492, 2.953, 16.993], [10.175, 0.079, 20.819], [9.474, 7.2, 17.03], [8.366, 6.966, 15.881], [0.905, 9.344, 16.394]]}, "structure_after_r2SCAN": {"cell_angstrom": [10.5, 10.5, 30.0], "elements": "Si O O Si O O Si O O O O O O O O O O O Si Si O Si O O O O Si Si O O Si O O Si Si O Si O Si Si O O O O Si Si O O O O O O O Si Si O O O Si Si Si O O Si O O O Si O O O Si O Hf Hf O Hf O O O Hf O O Hf O O O O O O Hf Hf Hf O O O O Hf O Hf Hf O O Hf Hf O O Hf O Hf Hf O Hf O Hf O Hf O O O O O Hf O O Hf O O O Hf O O O O O O O O O O O Hf O Hf V V O Be O V O V V O O O O V O O O Be O O O Be O O O Be O O Be O O Be O", "tags": "110110010111001001101111011001000100010100000111100100100011011010001010111222122112212221121211222211121221122221121111221122121121211221221112111111111111111111111111111111111", "positions_angstrom": [[4.188, 9.725, 11.547], [3.477, 6.774, 9.782], [6.627, 9.704, 5.467], [9.487, 1.091, 10.969], [7.865, 6.503, 11.96], [6.718, 4.893, 7.661], [4.509, 2.993, 8.374], [5.893, 2.904, 9.199], [7.6, 8.615, 7.759], [1.73, 1.498, 10.269], [5.284, 5.823, 11.464], [7.09, 9.597, 10.248], [5.556, 5.339, 5.324], [1.045, 4.351, 5.984], [4.131, 9.824, 9.935], [8.348, 3.036, 8.324], [1.243, 9.675, 5.598], [7.422, 4.652, 10.283], [1.401, 5.054, 12.226], [0.204, 8.68, 6.374], [4.214, 8.165, 11.928], [7.074, 10.088, 11.793], [1.163, 9.32, 10.412], [8.995, 6.989, 14.157], [4.457, 6.346, 7.443], [7.982, 1.097, 11.692], [3.906, 6.694, 11.336], [7.862, 9.688, 6.544], [9.864, 2.401, 6.287], [1.458, 4.089, 10.89], [4.021, 10.445, 8.484], [7.293, 3.114, 5.876], [2.915, 6.08, 5.351], [0.906, 2.881, 9.96], [3.371, 5.82, 8.506], [4.822, 3.277, 6.795], [7.117, 3.914, 8.905], [9.265, 1.708, 14.162], [1.555, 5.878, 6.24], [6.792, 6.022, 10.896], [3.652, 4.265, 8.924], [3.831, 10.454, 5.363], [1.917, 5.953, 7.821], [3.85, 1.557, 8.573], [6.113, 4.17, 6.322], [1.512, 0.197, 11.238], [6.724, 7.091, 9.684], [10.448, 5.776, 12.251], [5.52, 10.447, 12.11], [1.891, 1.73, 6.216], [5.171, 9.845, 7.502], [9.566, 0.148, 9.652], [8.015, 0.734, 7.032], [0.844, 2.901, 6.721], [8.986, 5.906, 12.969], [9.223, 9.119, 5.866], [2.683, 10.059, 7.648], [0.941, 3.118, 8.334], [10.34, 9.2, 9.48], [7.651, 8.362, 9.357], [2.395, 0.167, 6.161], [2.644, 6.089, 12.109], [7.751, 9.208, 12.878], [8.362, 2.306, 6.853], [0.118, 0.548, 12.014], [4.749, 7.971, 5.444], [0.517, 7.113, 5.983], [4.431, 6.442, 5.829], [9.203, 8.098, 9.824], [0.293, 8.938, 7.981], [9.878, 2.6, 10.543], [5.069, 9.499, 5.903], [2.347, 7.053, 20.272], [7.762, 2.605, 13.355], [7.2, 1.807, 17.148], [3.713, 8.895, 22.603], [4.83, 7.147, 22.892], [6.195, 0.144, 24.364], [5.054, 7.202, 20.71], [3.711, 5.4, 22.603], [4.828, 0.146, 22.889], [5.269, 4.355, 14.714], [5.203, 3.626, 20.711], [7.494, 8.889, 23.992], [3.713, 1.898, 22.601], [10.291, 7.135, 20.732], [8.963, 5.393, 22.603], [6.239, 1.89, 22.405], [8.638, 0.14, 24.414], [5.374, 7.575, 16.597], [9.081, 7.004, 18.88], [2.245, 8.894, 23.996], [1.144, 5.419, 20.349], [3.389, 3.648, 24.415], [5.725, 1.55, 18.579], [2.446, 4.211, 19.274], [8.638, 3.638, 24.413], [4.827, 3.648, 22.889], [8.642, 7.142, 24.42], [7.49, 1.889, 23.99], [6.566, 1.962, 20.398], [7.596, 7.08, 20.369], [0.131, 8.378, 18.552], [2.242, 1.896, 23.991], [5.436, 5.478, 16.554], [0.946, 3.646, 24.365], [8.964, 8.889, 22.603], [1.008, 8.869, 20.285], [5.034, 5.792, 18.554], [10.082, 7.141, 22.895], [10.078, 3.641, 22.89], [0.993, 8.885, 22.412], [7.493, 5.39, 23.992], [5.128, 9.075, 18.768], [6.519, 8.782, 20.3], [3.394, 7.148, 24.422], [4.049, 0.376, 19.036], [7.558, -0.004, 20.533], [6.216, -0.07, 16.636], [4.987, 0.296, 20.761], [6.241, 8.888, 22.408], [6.201, 7.142, 24.366], [3.799, 7.475, 18.964], [1.075, 4.035, 16.349], [6.196, 3.644, 24.364], [2.242, 5.396, 23.995], [2.69, 9.412, 19.321], [0.989, 1.89, 22.407], [7.669, 3.698, 20.493], [9.234, 3.67, 19.18], [6.24, 5.391, 22.407], [7.6, 8.522, 18.286], [0.99, 5.39, 22.41], [0.413, 2.496, 18.351], [7.898, 5.253, 18.568], [3.388, 0.147, 24.414], [8.962, 1.889, 22.6], [3.424, 5.32, 15.978], [0.951, 7.141, 24.37], [0.947, 0.146, 24.365], [6.704, 2.123, 15.044], [6.302, 5.303, 20.204], [10.421, 3.772, 20.775], [10.078, 0.14, 22.89], [9.969, 0.526, 15.27], [1.876, 5.093, 15.322], [3.605, 2.08, 14.944], [8.908, 0.456, 19.948], [0.864, 1.584, 15.844], [5.101, 2.752, 14.392], [6.412, 3.704, 17.159], [6.611, 8.796, 16.834], [0.814, 7.815, 16.852], [7.411, 5.744, 16.047], [10.407, 5.4, 18.794], [8.842, 0.573, 16.497], [7.676, 8.428, 15.554], [2.085, 2.618, 18.791], [1.689, 4.352, 13.664], [2.339, 7.324, 17.539], [8.476, 4.395, 13.34], [2.436, 1.82, 15.979], [8.35, 1.71, 19.039], [1.144, 6.597, 15.342], [8.942, 3.336, 16.98], [8.537, 8.623, 14.096], [9.788, 9.623, 14.398], [2.837, 10.44, 12.116], [2.588, 1.577, 19.981], [7.824, 4.56, 17.017], [3.002, 1.798, 17.497], [5.716, 2.627, 12.807], [10.551, 2.878, 16.754], [10.21, -0.084, 20.568], [9.568, 7.069, 16.816], [8.461, 6.87, 15.689], [0.992, 9.281, 16.223]]}, "run_times": ["melt and quench of 2 cells with the learned potential PET-MAD, 64 runs (177 atoms): 2,160 to 5,797 s each on 4 vCPUs (AMD EPYC, Intel Xeon).", "r²SCAN relaxation, 128 runs (177 atoms): 133 to 955 s each on 16 vCPUs (AMD EPYC, Intel Xeon).", "HSE06 single point, 4 runs (177 atoms): 702 to 1,275 s each on 16 vCPUs (AMD EPYC, Intel Xeon)."]}